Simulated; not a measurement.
{"subject": "rutile GeO₂ with Ce on 6.25% of the Ge sites (2.2×10²¹ cm⁻³)", "series": ["Dopants on 6.25% of the Ge sites of rutile GeO₂ (2.2×10²¹ cm⁻³)", "Ce on Ge in rutile GeO₂"], "host": {"name": "rutile GeO₂", "space_group": "P4_2/mnm", "conventional_vectors_ang": {"a": [4.412, 0.0, 0.0], "b": [0.0, 4.412, 0.0], "c": [0.0, 0.0, 2.87]}, "about": "Its lattice was relaxed beforehand in our DFT code, with r²SCAN.", "conduction_edge_at": "Γ", "valence_edge_at": "Γ"}, "cell": {"about": "One neutral dopant in a periodic cell with the undoped lattice, so the dopants form an ordered array, all of them substitutional, with no pairs, clusters or compensating defects. It doesn't show whether so much can be dissolved, or how much of it would be active in a real sample. In particular, one neutral dopant can't form a negative DX centre by taking another's electron.", "formula": "Ge15O32Ce", "nearest_dopants_apart_ang": 8.5, "vectors_ang": [[4.412, 4.412, 5.74], [-4.412, 4.412, -5.74], [-4.412, 4.412, 5.74]]}, "structure": {"method": "r²SCAN in VASP 6.6.1 (our patched build), on a k-mesh of 3×3×3, through Γ, with our own optimiser. PBEsol first relaxed 6 starts with no symmetry in a cell of 72 atoms: the dopant on its site, with its neighbours moved out or in, with a bond broken in either of two ways, and shaken. r²SCAN then relaxed the lowest few there, each with the symmetry that it nearly had, and the best once more with no symmetry and a bond stretched. The lowest, and up to three others that might be lower at this concentration, were then relaxed in this cell. A form with less symmetry is taken only if it's lower by about 0.03 eV. In r²SCAN, a dopant whose valence differs from the replaced atom's began with a moment, and unless one is given lost it, or was lower without it. A hybrid's own relaxation, which wasn't run, might trap a carrier that this leaves free.", "site": "Ge site, beside 6 O", "point_group": "mmm", "keeps_the_site's_symmetry": true, "dopant's_move_ang": 0.0, "bonds_ang": ["O 2.128", "O 2.128", "O 2.129", "O 2.129", "O 2.129", "O 2.129"], "the_replaced_atom's_bonds_ang": ["O 1.878", "O 1.878", "O 1.878", "O 1.878", "O 1.908", "O 1.908"], "atoms_near_the_dopant_ang": ["Ce 0.000 0.000 0.000", "O 1.505 1.505 0.000", "O -1.505 -1.505 0.000", "O -0.922 0.922 1.683", "O -0.922 0.922 -1.683", "O 0.922 -0.922 1.683", "O 0.922 -0.922 -1.683", "Ge 0.000 0.000 -2.956", "Ge 0.000 0.000 2.956", "O -2.988 1.293 0.000", "O -1.293 2.988 0.000", "O 1.293 -2.988 0.000", "O 2.988 -1.293 0.000", "O 1.349 1.349 -2.851", "O -1.349 -1.349 2.852", "O 1.349 1.349 2.851", "O -1.349 -1.349 -2.851", "Ge -2.223 2.223 1.462", "Ge -2.223 2.223 -1.462", "Ge 2.223 -2.223 1.462", "Ge 2.223 -2.223 -1.462", "Ge 2.276 2.276 1.448", "Ge 2.276 2.276 -1.448", "Ge -2.276 -2.276 1.448", "Ge -2.276 -2.276 -1.448", "O -0.887 -3.585 1.432", "O -0.887 -3.585 -1.432", "O 0.887 3.585 1.432", "O 3.585 0.887 1.432", "O 0.887 3.585 -1.433", "O 3.585 0.887 -1.433", "O -3.585 -0.887 1.432", "O -3.585 -0.887 -1.432"], "other_forms": [{"energy_over_it_eV": -0.01, "site": "Ge site, beside 6 O", "point_group": "mm2", "keeps_the_site's_symmetry": false, "dopant's_move_ang": 0.19, "bonds_ang": ["O 2.098", "O 2.098", "O 2.133", "O 2.133", "O 2.168", "O 2.168"]}], "notes": ["Another site or form lies close, and the other methods might prefer it."]}, "lattice_strain": {"method": "r²SCAN in VASP 6.6.1 (our patched build): the doped cell's stress, less the undoped cell's and corrected for the plane waves' cutoff and the forces left on its atoms, over the host's stiffness. This is the strain that would free the cell, to first order, averaged over the dopant's orientations. It includes the free carriers' own effect. The bands below are at the undoped lattice, and the gap's further change is the undoped host's under this strain, in r²SCAN.", "known_error": "Against measured lattices, for 17 dopants in Si, Ge, diamond, GaAs, GaSb and two oxides, the median error in the strain over the dopants' density was 0.25 Å³, or 9%, with every sign right, which passed our check. In those oxides, Nb's in SrTiO₃ was 1% too large, and Sn's in In₂O₃ 37% too small. It has no layered host.", "mean_linear_strain_percent": 1.397, "by_axis_percent": {"across c": 1.28, "along c": 1.631}, "linear_strain_over_the_dopants'_density_ang3": 6.24, "gap's_further_change_eV": -0.591}, "bands": {"method": "Each method is a self-consistent run in VASP 6.6.1 (our patched build) on the structure above, with a Gaussian smearing of 0.08 eV and no spin–orbit coupling. Our own script unfolds its orbitals by projecting them on the host's Bloch states. A doped cell's band edge is where most of the weight of the host's edge state has gone, so the dopant's own states may lie in the gap beyond it. Where the dopant splits degenerate states, an edge or valley is the mean of those that fold onto one k-point of the cell. Changes are from the same cell with no dopant, and an edge's own shift is against the mean potential at the cores of the host's atoms beyond the dopant's neighbours. A share on an atom is that of the weight within all the atoms' spheres. Carriers count as free where over half of their orbital (or 35%, if that gives a whole number of them) lies on the host's few states nearest the edge, or nearly all on its nearest dozen, and the edge itself holds some. Two filled orbitals that share one such state evenly count as one. The plane waves reach 430 eV, with the PAW files Ce_GW, Ge_d_GW and O_GW. The array folds host states near the conduction edge onto each other, and the dopant's self-consistent potential mixes them. The scattering potential is the root-mean-square matrix element between those that first become nearly level, about 1.89 eV from the edge and 0.90 Å⁻¹ apart, times the cell's volume. Where a second band is nearly level at the same wavevector, the mean includes the element with it too, which may be zero by symmetry. In the Born approximation the rate of scattering between them goes as its square. It isn't a mobility, and says nothing of scattering between other states. It's left out where the dopant mixes them strongly with further levels. Levels are from the doped cell's valence edge, and their ranges are over the k-points that were run. The dopant's own are the states with over a quarter of their weight on it, within the energies that were looked at.", "known_error": "For 11 isovalent dopants in tetrahedral hosts and In₂O₃, HSE06's change of gap, with the lattice free, always had the measured sign, and a median error of 0.02 eV, or 18% (15 to 34% in the meta-GGAs). It missed our check on the differences between one host's dopants. In our tests on F in ZnO and Al in Si, a cutoff of 620 eV with finer grids moved the meta-GGAs' change of gap, Fermi level and mass by at most 1%. For Al in 54 atoms of Si, a finer k-mesh moved HSE06's by 3%, 1% and under 1%. The array's shape matters. For 147 dopants in two shapes of cell, scaled to one concentration, r²SCAN's change of gap differed by a median of 0.012 eV (28% of it), and for one in ten by over 0.04 eV, or more than its own size.", "HSE06, a screened hybrid": {"k_mesh": "2×2×2, shifted off Γ", "spin": "It was run without spin.", "outcome": "It gives no free carriers.", "undoped_gap_eV": 3.719, "gap_change_eV": 0.352, "conduction_edge": {"shift_eV": 0.376, "weight_kept_percent": 84, "on_the_dopant_percent": 0.3}, "valence_edge": {"shift_eV": 0.024, "weight_kept_percent": 95, "on_the_dopant_percent": 0.1}, "gap_between_the_cell's_filled_and_empty_bands_at_the_k_points_run_eV": 4.071, "conduction_band_at_the_level_that_one_electron_for_each_dopant_would_reach": {"slope_over_the_undoped_band's": 0.99, "with_only_the_seven_nearest_put_down_to_the_array": 0.94, "with_the_array's_own_slowing": 0.89, "weight_kept_percent": 74, "on_the_dopant_percent": 5.4, "mostly_in_its_shell": "f", "on_the_replaced_atom_when_undoped_percent": 3.4}, "dopant's_own_levels": [{"shell": "f", "lies": "in the conduction band", "mean_eV": 4.86, "range_eV": [4.57, 5.37], "filled_percent": 0, "on_the_dopant_percent": 90}], "energies_looked_at_eV": [-1.2, 7.6]}, "r²SCAN, a meta-GGA": {"k_mesh": "6×6×6, shifted off Γ", "spin": "It was run without spin.", "outcome": "It gives no free carriers.", "undoped_gap_eV": 2.453, "gap_change_eV": 0.361, "conduction_edge": {"shift_eV": 0.377, "weight_kept_percent": 83, "on_the_dopant_percent": 0.4}, "valence_edge": {"shift_eV": 0.016, "weight_kept_percent": 95, "on_the_dopant_percent": 0.1}, "gap_between_the_cell's_filled_and_empty_bands_at_the_k_points_run_eV": 2.677, "conduction_band_at_the_level_that_one_electron_for_each_dopant_would_reach": {"slope_over_the_undoped_band's": 1.01, "with_only_the_seven_nearest_put_down_to_the_array": 0.96, "with_the_array's_own_slowing": 0.91, "weight_kept_percent": 79, "on_the_dopant_percent": 2.6, "mostly_in_its_shell": "f", "on_the_replaced_atom_when_undoped_percent": 3.3}, "scattering_potential_for_electrons_eV_ang3": 3.0, "impurity_bands_in_the_gap": [{"mean_eV": 2.68, "range_eV": [2.68, 2.68], "filled_percent": 0, "on_the_dopant_percent": 99, "on_its_neighbours_percent": 0, "can_hold_electrons": 2}], "dopant's_own_levels": [{"shell": "f", "lies": "in the gap", "mean_eV": 2.68, "range_eV": [2.68, 2.68], "filled_percent": 0, "on_the_dopant_percent": 99}, {"shell": "f", "lies": "in the conduction band", "mean_eV": 3.23, "range_eV": [2.94, 3.73], "filled_percent": 0, "on_the_dopant_percent": 92}], "energies_looked_at_eV": [-1.2, 6.3], "notes": ["The cell's own gap is narrower than that between these edges, since other states lie between them."]}, "TASK, a meta-GGA made for band gaps": {"k_mesh": "6×6×6, shifted off Γ", "spin": "It was run without spin.", "outcome": "It gives no free carriers.", "undoped_gap_eV": 3.378, "gap_change_eV": 0.358, "conduction_edge": {"shift_eV": 0.363, "weight_kept_percent": 84, "on_the_dopant_percent": 0.3}, "valence_edge": {"shift_eV": 0.005, "weight_kept_percent": 94, "on_the_dopant_percent": 0.1}, "gap_between_the_cell's_filled_and_empty_bands_at_the_k_points_run_eV": 2.98, "conduction_band_at_the_level_that_one_electron_for_each_dopant_would_reach": {"slope_over_the_undoped_band's": 1.02, "with_only_the_seven_nearest_put_down_to_the_array": 0.98, "with_the_array's_own_slowing": 0.92, "weight_kept_percent": 83, "on_the_dopant_percent": 1.2, "mostly_in_its_shell": "f", "on_the_replaced_atom_when_undoped_percent": 3.5}, "scattering_potential_for_electrons_eV_ang3": 8.0, "impurity_bands_in_the_gap": [{"mean_eV": 3.2, "range_eV": [2.98, 3.36], "filled_percent": 0, "on_the_dopant_percent": 98, "on_its_neighbours_percent": 2, "can_hold_electrons": 8}, {"mean_eV": 3.68, "range_eV": [3.66, 3.7], "filled_percent": 0, "on_the_dopant_percent": 91, "on_its_neighbours_percent": 6, "can_hold_electrons": 2}], "dopant's_own_levels": [{"shell": "f", "lies": "in the gap", "mean_eV": 3.2, "range_eV": [2.98, 3.36], "filled_percent": 0, "on_the_dopant_percent": 98}, {"shell": "f", "lies": "in the conduction band", "mean_eV": 3.84, "range_eV": [3.66, 4.03], "filled_percent": 0, "on_the_dopant_percent": 90}], "energies_looked_at_eV": [-1.2, 7.2], "notes": ["The cell's own gap is narrower than that between these edges, since other states lie between them."]}, "LAK, a meta-GGA made for gaps and bonding": {"k_mesh": "6×6×6, shifted off Γ", "spin": "It was run without spin.", "outcome": "It gives no free carriers.", "undoped_gap_eV": 2.866, "gap_change_eV": 0.367, "conduction_edge": {"shift_eV": 0.382, "weight_kept_percent": 83, "on_the_dopant_percent": 0.3}, "valence_edge": {"shift_eV": 0.015, "weight_kept_percent": 94, "on_the_dopant_percent": 0.1}, "gap_between_the_cell's_filled_and_empty_bands_at_the_k_points_run_eV": 2.789, "conduction_band_at_the_level_that_one_electron_for_each_dopant_would_reach": {"slope_over_the_undoped_band's": 1.02, "with_only_the_seven_nearest_put_down_to_the_array": 0.97, "with_the_array's_own_slowing": 0.92, "weight_kept_percent": 81, "on_the_dopant_percent": 1.9, "mostly_in_its_shell": "f", "on_the_replaced_atom_when_undoped_percent": 3.4}, "scattering_potential_for_electrons_eV_ang3": 6.0, "impurity_bands_in_the_gap": [{"mean_eV": 2.79, "range_eV": [2.79, 2.8], "filled_percent": 0, "on_the_dopant_percent": 99, "on_its_neighbours_percent": 0, "can_hold_electrons": 2}, {"mean_eV": 3.14, "range_eV": [3.13, 3.15], "filled_percent": 0, "on_the_dopant_percent": 97, "on_its_neighbours_percent": 2, "can_hold_electrons": 2}], "dopant's_own_levels": [{"shell": "f", "lies": "in the gap", "mean_eV": 2.79, "range_eV": [2.79, 2.8], "filled_percent": 0, "on_the_dopant_percent": 99}, {"shell": "f", "lies": "in the conduction band", "mean_eV": 3.45, "range_eV": [3.13, 4.03], "filled_percent": 0, "on_the_dopant_percent": 92}], "energies_looked_at_eV": [-1.2, 6.7], "notes": ["The cell's own gap is narrower than that between these edges, since other states lie between them."]}, "agreement": "The methods agree on the number of free carriers. At the undoped lattice the gap widens in HSE06, r²SCAN, TASK and LAK."}, "run_times": ["PBEsol relaxation of a doped cell in VASP, 6 runs (72 atoms): 370 to 971 s each on 8 vCPUs (AMD EPYC, Intel Xeon).", "r²SCAN relaxation of a doped cell in VASP, 3 runs (72 atoms): 1,180 to 2,095 s each on 32 vCPUs (AMD EPYC).", "r²SCAN relaxation of a doped cell in VASP, 2 runs (48 atoms): 1,716 to 6,209 s each on 16 vCPUs (AMD EPYC, Intel Xeon).", "r²SCAN stress of the doped cell in VASP (48 atoms): 1,624 s on 32 vCPUs (AMD EPYC).", "r²SCAN stress of the undoped cell in VASP (48 atoms): 935 s on 32 vCPUs (AMD EPYC).", "r²SCAN bands of the doped cell in VASP (48 atoms): 1,438 s on 32 vCPUs (AMD EPYC).", "r²SCAN bands of the undoped cell in VASP (48 atoms): 653 s on 32 vCPUs (AMD EPYC).", "TASK bands of the doped cell in VASP (48 atoms): 1,557 s on 32 vCPUs (AMD EPYC).", "TASK bands of the undoped cell in VASP (48 atoms): 643 s on 32 vCPUs (AMD EPYC).", "LAK bands of the doped cell in VASP (48 atoms): 1,424 s on 32 vCPUs (AMD EPYC).", "LAK bands of the undoped cell in VASP (48 atoms): 522 s on 32 vCPUs (AMD EPYC).", "HSE06 bands of the doped cell in VASP (48 atoms): 1,846 s on 32 vCPUs (Intel Xeon).", "HSE06 bands of the undoped cell in VASP (48 atoms): 1,216 s on 32 vCPUs (AMD EPYC)."]}